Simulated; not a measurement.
{"fragment": "NiCl", "formula": "NiCl", "covered_by": "H*, 12 in the cell, or 12.8 a nm²", "face": "NiAl(110)", "about": "Part of a network of reactions for the thermal atomic layer deposition of NiAl on itself. The slab was cut from the crystal at rev-vdW-DF2's lattice (a = 2.881 Å), and is 6.2 Å thick, with its lowest 50% of atoms held and Al and Ni outermost. In rev-vdW-DF2 it had the lowest surface energy of 8 endings of 5 low-index faces that aren't polar, each in its smallest cell, at chemical potentials midway between those of the film's equilibria with its two neighbouring solids. In rev-vdW-DF2's tests of this slab with Cl, CO and an adatom, a finer k-mesh than the energies' moved an energy of adsorption by up to 0.02 eV (1.2%), a wider cell (where the site was the same) by 0.01 eV (1.1%), and more held layers by 0.04 eV (2.9%), where the percentages are of those energies' mean size.", "method": "Plane-wave PAW DFT in our DFT code. rev-vdW-DF2 made the structures and vibrations, from starts that learned potentials proposed, and r²SCAN+rVV10, optB88-vdW and RPBE are single points on those structures. optB88-vdW is close kin to rev-vdW-DF2, so their agreement shows little. RPBE has no dispersion, so it binds large fragments too weakly, to the slab and to each other. A star marks what is adsorbed. Energies are electronic, with no zero-point energy unless they say so. PET-MAD ran with D3 dispersion. The slab is Al32Ni32, with its lowest 32 atoms held, in a cell of 0.94 nm² by 22.5 Å, with a dipole correction. Its k-mesh is 2×2 shifted for structures and 3×3 for energies, which are extrapolated from a Gaussian smearing of 0.2 eV. Each energy had a search for lower electronic states. rev-vdW-DF2's also tested for a magnet, and the other methods have spin only where it found one. In a bond or a structure the slab's atoms are marked (s) and the layer's (l), and z is from the slab's highest atom under the layer alone. Atoms count as bonded within 1.22 times the sum of their covalent radii plus 0.1 Å, and hollows of different stacking aren't told apart. Wavenumbers are with the slab held still, so by the reduced mass the stretch of a bond to one of its atoms is too low, by up to about half where that atom is much the lighter. The layer is held still too, so the stretch of a heavy atom's bond to one of its light atoms can be several times too low. The layer's copies are spectators, and whatever the equation names is added to them. Every structure has that same count, which stay whole on the slab but are arranged anew, and its energy is taken against the layer alone, as its own search arranged it, which needn't be the lowest way. What is added can squeeze the spectators into the rest of a small cell, which can cost more than on a wide face at this coverage. Only a metal atom that is added, bare or in a complex, may bond to spectators, and not if one of its ligands is their like. Any other bond to one counts as another species, and so as another step. Whether such a layer would form, or last at a process's temperature, isn't tested here.", "the_layer_alone_in_rev-vdW-DF2": {"copies_by_their_bonds": {"H to 1 Al and 2 Ni": 6, "H to 1 Al and 1 Ni": 4, "H to 2 Al and 1 Ni": 2}}, "known_errors": ["Against 9 binding energies of H, O and small molecules on Ru, Rh and Ir, derived from measurements, the mean absolute error was 0.33 eV (29% of the mean size) in rev-vdW-DF2, 0.49 (43%) in r²SCAN+rVV10, 0.33 (29%) in optB88-vdW and 0.29 (25%) in RPBE. In rev-vdW-DF2, all of them were too strong. RPBE's error is mostly that of NH₃ and two alkanes, which it binds too weakly or not at all. In rev-vdW-DF2, 7 differences between them of over 0.2 eV (0.61 on average) were 25% off, and 100% had the right sign. So rev-vdW-DF2 missed our pass mark (0.2 eV and 25%, with differences under 50% off and 85% right in sign). Trends between faces are barely tested. No measured case had a halogen, a precursor or a large ligand, or was on Mo or a compound.", "In all 26 whole reactions that were checked against tabulated enthalpies (of metal halides, carbonyls and RuO₄), all four methods put the way from the gaseous precursor to the film too far uphill, by a mean 1.6 to 1.9 eV a molecule (47% to 57% of the mean size). Their spread doesn't show this error, and how it's shared among the steps is unknown.", "That check is of clean faces. Among spectators only two values were checked, water's binding among O on Ru and CO's barrier to burning among O on Rh (with 0.44 of a layer, against the measured 0.5), and the mean absolute error was 0.18 eV (20% of the mean size) in rev-vdW-DF2, 0.33 (37%) in r²SCAN+rVV10, 0.18 (21%) in optB88-vdW and 0.27 (30%) in RPBE. These are too few for a pass.", "A lower arrangement may exist. A fragment that is no step's reactant has seldom had such a start.", "Of 161 random states and tops on covered faces, a search twice as long from another seed found one lower by over 0.1 eV for 29 (18%), by 1.12 eV at most, and only a higher one for 25. It found one for 1 of the 2 that had none.", "In 14 random cases with no spin in the narrower cells, VASP's r²SCAN+rVV10 gave the saddles' heights over their two ends within 0.008 eV of this program's on average (1.0% of their mean size), and 0.04 eV at worst."], "search": "The learned potential PET-MAD relaxed 72 starts, and then 32 changes to the lowest. Some were set aside, as one of the slab's atoms left its site (1 start). Another learned potential relaxed the lowest again. DFT relaxed 3 of the proposed structures.", "reaction": "Ni(solid) + HCl(g) → NiCl* + 0.5 H2(g)", "its_energy_eV": {"covered": {"rev-vdW-DF2": -0.68, "r²SCAN+rVV10": -0.73, "optB88-vdW": -0.67, "RPBE": -0.32, "range": "0.41 eV, 68% of their mean size (0.06 eV without RPBE)", "signs": "agree"}, "clean": {"rev-vdW-DF2": -0.48, "r²SCAN+rVV10": -0.39, "optB88-vdW": -0.59, "RPBE": -0.21}}, "rise_from_the_clean_face_eV": {"rev-vdW-DF2": -0.2, "r²SCAN+rVV10": -0.34, "optB88-vdW": -0.08, "RPBE": -0.11, "range": "0.26 eV, 142% of their mean size (0.26 eV without RPBE)", "signs": "agree"}, "in_rev-vdW-DF2": {"bonded": "Ni to 2 Al and 2 Ni; Cl to 1 Al; Ni to a spectator's H (×3)", "bonded_on_the_clean_face": "Ni to 2 Al and 2 Ni; Cl to 1 Al", "bonds_to_the_slab_Å": {"Ni1–Al(s)": [2.4, 2.48], "Ni1–Ni(s)": [2.4, 2.51], "Cl2–Al(s)": [2.48]}, "own_bonds_Å": {"Ni1–Cl2": 2.22}, "bader_charge_e": -0.63, "bader_charges_e": {"Ni1": 0.01, "Cl2": -0.64}, "work_function_eV": {"the_layer_alone": 4.63, "with_it": 4.86}, "wavenumbers_cm-1": "94 124 178 201 270 332", "to_the_nearest_spectators_Å": ["Ni1–H(l) 1.56", "Ni1–H(l) 1.60", "Ni1–H(l) 1.62"], "structure_Å": "Ni1 0.00 0.00 1.43; Cl2 1.00 -1.79 2.28; Al(s) -1.56 1.08 -0.17; Al(s) 1.45 -1.16 -0.08; Ni(s) -1.19 -1.40 -0.28; Ni(s) 1.09 1.50 -0.09; H(l) -0.24 1.50 1.10; H(l) -1.47 -0.60 1.18; H(l) 1.47 0.68 1.30"}, "run_times": ["a search for a fragment's layers with the learned potential PET-MAD (86 atoms): 990 s on 16 vCPUs (AMD EPYC).", "anneals by molecular dynamics, and relaxations with a learned potential, and not DFT (76 atoms): 105 s on one shared H100.", "relaxations with a learned potential, and not DFT, 2 runs (76 to 78 atoms): 1 s each on one shared H100.", "rev-vdW-DF2 relaxation of a slab in our DFT code, 7 runs (76 to 78 atoms): 22 to 126 s each on 16 vCPUs (AMD EPYC, Intel Xeon).", "rev-vdW-DF2 single point on a slab in our DFT code, with a search for lower electronic states, 3 runs (76 to 78 atoms): 38 to 170 s each on 16 vCPUs (AMD EPYC, Intel Xeon).", "a search for a fragment's poses with the learned potential PET-MAD (66 atoms): 94 s on 16 vCPUs (AMD EPYC).", "a search for a fragment's poses among spectators with the learned potential PET-MAD (78 atoms): 286 s on 16 vCPUs (AMD EPYC).", "r²SCAN+rVV10 single point on a slab in our DFT code, with a search for lower electronic states, 2 runs (76 to 78 atoms): 59 to 72 s each on 16 vCPUs (AMD EPYC).", "optB88-vdW single point on a slab in our DFT code, with a search for lower electronic states, 2 runs (76 to 78 atoms): 21 to 44 s each on 16 vCPUs (AMD EPYC, Intel Xeon).", "RPBE single point on a slab in our DFT code, with a search for lower electronic states, 2 runs (76 to 78 atoms): 18 to 60 s each on 16 vCPUs (AMD EPYC, Intel Xeon).", "rev-vdW-DF2 force constants of an adsorbate by finite differences in our DFT code (78 atoms): 199 s on 16 vCPUs (Intel Xeon)."]}